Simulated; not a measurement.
{"formula": "Sr2Cu2GaAlO7", "space_group": "Ima2", "property": "Bader charges", "method": {"name": "r²SCAN+U (U = 3 eV on Cu), with Bader's analysis of the density", "program": "our DFT code", "known_error": "In our tests on over 100 crystals, our DFT code's and VASP's mean charges of an element differed by 0.01 e in the median, and by about 0.3 e at most, in perchlorates, where our DFT code's match a calculation with all the electrons."}, "notes": ["A Bader charge is not an oxidation state: in a salt it's usually smaller, and in an alloy it also counts how the atoms share the space.", "Our own script averages the atoms' charges, and gives any maximum of the density on a bond between two like atoms of a non-metal or metalloid to those atoms.", "The remaining notes are on the crystal's structure and ground state.", "In our tests on ten oxides and oxychlorides of divalent Cu, the gap in r²SCAN with a U missed measured ones by 0.4 eV on average, and was from 1.0 too narrow to 0.4 too wide.", "r²SCAN+U can choose the wrong magnetic order, or give one to a crystal that really has none."], "values": {"mean_charges_e": {"Sr": 1.61, "Cu": 1.11, "Ga": 1.84, "Al": 2.56, "O": -1.41}, "mean_basin_volumes_Å3": {"Sr": 16.3, "Cu": 9.7, "Ga": 9.7, "Al": 3.6, "O": 13.6}}, "structure": {"cell": {"a": 22.707, "b": 5.362, "c": 5.274}, "sites": [["Sr", "8c", 0.1492, 0.0143, 0], ["Cu", "8c", 0.0601, 0.5011, 0.009], ["Ga", "4b", 0.25, 0.5695, 0.9595], ["Al", "4a", 0, 0, 0.0087], ["O", "4b", 0.25, 0.6096, 0.604], ["O", "8c", 0.054, 0.1785, 0.1875], ["O", "8c", 0.0547, 0.677, 0.3327], ["O", "8c", 0.1738, 0.0329, 0.5209]], "relaxed_in": "r²SCAN+U (U = 3 eV on Cu)", "starting_structure": "a calculated one from the Alexandria database"}, "ground_state": {"method": "r²SCAN+U", "program": "our DFT code", "energy_above_hull_meV_per_atom": 74, "magnetic_order": "antiferromagnetic"}, "run_times": {"this_property": ["Our DFT code, r²SCAN+U single point with Bader charges (26 atoms, 147 k-points, spin-polarised): 1.8 min on 16 vCPUs (AMD EPYC)."]}}